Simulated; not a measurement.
{"formula": "FeNiPt4", "space_group": "Cmmm", "property": "optical response and colour of a metal", "method": {"name": "r²SCAN", "program": "dft", "known_error": "In our tests on 21 metals, its reflectance near 633 nm missed the measured one by 4 percentage points in the median, but by 19 to 28 in copper, TiN and AuAl₂, and in an earlier test by 38 in VN."}, "notes": ["The spectrum is that of independent particles, without local fields or spin–orbit coupling. The free electrons' damping isn't calculated, but taken as 0.1 eV. The transitions between bands are smeared by 0.1 eV, and their lifetimes, which would smooth peaks and dips, are left out.", "A reflectance is a flat surface's at normal incidence, and the colour is that of its mirror reflection in daylight. They and ε are means over polarisations. The film is free-standing and has that mean ε, and the sunlight is AM1.5G. The sphere is far smaller than the wavelength, and a value for a range is a mean over photon energy.", "These are the figures of the magnetic order that is given, and can change much with that order. The plasma energy and colour can be far off if the moments are false.", "The lowest plasmon is taken as the first energy at which ε₁ rises through zero with an ε₂ under 2, or under 5 if that zero is sharp.", "The remaining notes are on the crystal's structure and ground state.", "r²SCAN can give a metal moments that are too large, or that the real one lacks, and can choose the wrong order."], "structure": {"cell": {"a": 3.874, "b": 11.269, "c": 3.879}, "sites": [["Fe", "2a", 0, 0, 0], ["Ni", "2c", 0.5, 0, 0.5], ["Pt", "4i", 0, 0.3448, 0], ["Pt", "4j", 0, 0.1581, 0.5]], "relaxed_in": "r²SCAN", "starting_structure": "a guess, made by putting other elements into another crystal's structure, and relaxing or resizing it with learned potentials"}, "values": {"unscreened_plasma_energy_of_free_electrons_eV": 6.49, "least_unscreened_plasma_energy_over_polarisations_eV": 5.66, "polarisation_of_plasmon_and_onset": "along c", "lowest_plasmon_eV": null, "interband_onset_eV": null, "reflectance_percent": {"450 nm": 67, "550 nm": 70, "633 nm": 70, "650 nm": 70}, "permittivity_at_633_nm": {"ε1": -15, "ε2": 31}, "interband_ε2": {"0.5 eV": 60, "0.75 eV": 43, "1 eV": 47, "1.25 eV": 46, "1.5 eV": 40, "2 eV": 29, "3 eV": 13, "5 eV": 6.1}, "plasmonic_quality_−ε1/ε2_at_633_nm": 0.49, "colour_CIELAB": {"L*": 87, "a*": -1, "b*": 2, "C*": 2}, "sunlight_absorbed_by_an_opaque_piece_percent": 28, "daylight_through_a_10_nm_film_percent": 15, "width_of_hyperbolic_range_eV": 0.0, "absorption_of_a_small_sphere_in_water_um2_per_um3": {"400 to 700 nm": 12, "700 to 1350 nm": 3.1}, "mean_interband_ε2_from_800_to_2500_nm": 45}, "ground_state": {"method": "r²SCAN", "program": "dft", "energy_above_hull_meV_per_atom": 0, "magnetic_order": "ferromagnetic"}, "notes_on_the_results": {"notes": ["The free electrons' plasma energy is 6.49 eV (6.8 along a, 5.7 along b and 6.9 along c). The plasmon is given for light polarised along c, where the crystal conducts best. That polarisation's ε₁ first rises through zero at 6.62 eV, but with an ε₂ of 4.2 that is too damped to count as a plasmon. With such a loss a zero counts only if its width is under a fifth of its energy, and this one's width is 3.38 eV. That polarisation has no plasmon up to 24 eV.", "For light polarised along c, the ε₂ of the transitions between bands is already over 1 at 0.3 eV, the lowest energy that is looked at, so no onset is given.", "The absorption of a small sphere of it in water has no strong, clear peak between 0.5 and 5 eV, but rises to 88 μm² per μm³ by 5 eV. The sphere's plasmon needs ε₁ near −3.5 and a small ε₂.", "From 7.33 eV to 8 eV, the highest that is looked at, ε₁ is negative for one polarisation and positive for another, and that is the widest of several such stretches. But to count as hyperbolic it has to be larger in size than ε₂ in both, and no such range is 0.05 eV wide. Within that stretch it comes nearest at 7.87 eV, where ε is −0.20 + 4.3i along a, 0.20 + 4.1i along b and 0.09 + 4.4i along c."]}, "run_times": {"this_property": ["r²SCAN single point with independent-particle optics (6 atoms, 1,280 k-points, 640-point k-mesh for the optics, 115 bands, k·p interpolation between the k-points, spin-polarised): 70 s on 16 vCPUs (AMD EPYC)."]}}